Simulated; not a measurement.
{"formula": "Hf4Co5Zn", "space_group": "P4/mmm", "property": "Bader charges", "method": {"name": "r²SCAN, with Bader's analysis of the density", "program": "our DFT code", "known_error": "In our tests on over 100 crystals, our DFT code's and VASP's mean charges of an element differed by 0.01 e in the median, and by about 0.3 e at most, in perchlorates, where our DFT code's match a calculation with all the electrons."}, "notes": ["Sites are numbered by element in the order of the structure's list, and are given only where an element's atoms differ by 0.05 e or more.", "A Bader charge is not an oxidation state: in a salt it's usually smaller, and in an alloy it also counts how the atoms share the space.", "Our own script averages the atoms' charges, and gives any maximum of the density on a bond between two like atoms of a non-metal or metalloid to those atoms.", "Electrons between the atoms, as in an electride, count as an atom's unless the density has a maximum there.", "The values leave out spin–orbit coupling.", "The remaining notes are on the crystal's structure and ground state.", "r²SCAN puts the magnetic metals Cr, Fe and Co too low in energy beside many of their compounds, so one that has been made can seem unstable, most of all where that element is among its competing phases.", "r²SCAN can give a metal moments that are too large, or that the real one lacks, and can choose the wrong order."], "caution": "The crystal's structure or ground state is in some doubt; see the notes after the results.", "structure": {"cell": {"a": 3.147, "c": 15.213}, "sites": [["Hf", "2g", 0, 0, 0.1049], ["Hf", "2g", 0, 0, 0.3142], ["Co", "1c", 0.5, 0.5, 0], ["Co", "2h", 0.5, 0.5, 0.2094], ["Co", "2h", 0.5, 0.5, 0.4129], ["Zn", "1b", 0, 0, 0.5]], "relaxed_in": "r²SCAN", "starting_structure": "a calculated one from the Alexandria database"}, "values": {"mean_charges_e": {"Hf": 1.39, "Co": -1.11, "Zn": -0.03}, "charges_of_unlike_sites_e": {"Co1": -1.36, "Co2": -1.34, "Co3": -0.75}, "mean_basin_volumes_Å3": {"Hf": 13.8, "Co": 16.5, "Zn": 13.1}}, "ground_state": {"method": "r²SCAN", "program": "our DFT code", "energy_above_hull_meV_per_atom": 17, "magnetic_order": "ferrimagnetic", "kind_of_order_is_decided_in_this_method": false}, "notes_on_the_results": {"notes": ["The remaining notes are on the crystal's structure and ground state.", "The magnetic order is undecided, since the lowest states are too close to rank with confidence."]}, "run_times": {"this_property": ["Our DFT code, r²SCAN single point with Bader charges (10 atoms, 576 k-points, spin-polarised): 7.0 min on 4 vCPUs (Intel Xeon)."]}}